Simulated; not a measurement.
{"formula": "Rb2Mn3Se4", "space_group": "Ibam", "property": "lattice thermal conductivity", "of": {"temperature_K": 300}, "method": {"name": "the phonons' Boltzmann equation with three-phonon, four-phonon and isotope scattering but none by spins, and wave-like tunnelling between branches, on forces from r²SCAN+rVV10", "program": "The DFT code, phono3py 4.13 and FourPhonon 1.3, with our own scripts for the force constants", "known_error": "In our test of r²SCAN near 300 K on 44 crystals that are bonded in three dimensions, it lay typically 13% above single crystals' measured values and 50% above polycrystals', and one in ten was off by a factor of 2. None of those was a metal or a magnet, or held hydrogen."}, "notes": ["The crystal is taken as perfectly ordered, and any mixing of its elements on one kind of site, as in a solid solution, would usually lower the conductivity, and greatly if their masses differ widely.", "The conductivity is a mean over directions, for the perfect lattice as it is at 0 K, whether or not that survives to this temperature.", "The force constants were fitted to the forces in 78 randomly displaced supercells, with Born charges found by perturbation theory with PBEsol+U, on the crystal as relaxed in that, with a U of 3.9 eV on Mn.", "The forces are those of the antiferromagnetic state that was calculated, at 0 K. Heat that the spins carry is left out, and so is their scattering of phonons. That scattering would lower the lattice's part, above all where the spins are disordered. In our test at 300 K, MnF₂, MnO and MnTe, and NiO and Fe₂O₃ with a U, came out at 0.7 to 1.4 times their measured conductivities, but Cr₂O₃ at 3.4 times.", "The strongest bonds set the cubic forces' share, which says little of a loosely held atom.", "The carriers' medians are weighted by the heat that each mode carries, and that of the free path needn't be the product of the other two. These medians follow whichever modes still carry the heat, so more scattering can raise them.", "Branches are counted from the lowest at each wavevector.", "The phonons' mesh has 450 wavevectors, and a listed mode's share of the heat is that of all its equivalent wavevectors together. The modes nearest Γ also stand for the longer waves that the mesh misses, so their shares, and those of the lowest frequencies, depend on the mesh. The four-phonon rates are sampled at random, so the lifetime and share of a mode that is scattered mostly that way can be far off.", "Tunnelling between branches is in the conductivity, and is left out of the shares of the heat and of the medians.", "An element's sites are numbered in the order in which the structure lists them.", "The heat capacity and the diffusivity too are the vibrations' alone.", "Wavevectors q are in the reciprocal axes of the conventional cell.", "The remaining notes are on the crystal's structure and ground state.", "Without a U, the gap in r²SCAN+rVV10 of a compound with moments on an open d shell can be several times too narrow.", "r²SCAN+rVV10 can choose the wrong magnetic order, or give one to a crystal that really has none."], "structure": {"cell": {"a": 5.946, "b": 11.679, "c": 14.033}, "sites": [["Rb", "8j", 0.2346, 0.3782, 0], ["Mn", "4a", 0, 0, 0.25], ["Mn", "8g", 0, 0.2601, 0.25], ["Se", "16k", 0.2309, 0.1308, 0.1451]], "relaxed_in": "r²SCAN+rVV10", "starting_structure": "a calculated one from the Materials Project"}, "values": {"conductivity_W_per_m_K": 1.4, "conductivity_by_axis_W_per_m_K": {"a": 1.7, "b": 1.6, "c": 1.0}, "isotopically_pure_conductivity_W_per_m_K": 1.4, "conductivity_in_100_nm_grains_W_per_m_K": 1.2, "conductivity_by_axis_within_one_100_nm_grain_W_per_m_K": {"a": 1.4, "b": 1.3, "c": 0.82}, "frequency_below_which_heat_is_carried_in_100_nm_grains_cm-1": {"50%": 44, "90%": 134}, "percent_of_heat_by_the_lowest_three_branches_in_100_nm_grains": 54, "lattice_thermal_diffusivity_mm2_per_s": 0.96, "isochoric_heat_capacity_MJ_per_m3_K": 1.47, "heat_carriers": {"median_free_path_nm": 14, "median_speed_km_per_s": 1.6, "median_lifetime_ps": 9.1, "percent_of_heat_capacity_that_carries_half_the_heat": 2.0}, "frequency_below_which_heat_is_carried_cm-1": {"50%": 40, "90%": 108}, "percent_of_heat_by_frequency_cm-1": {"0 to 20": 17, "20 to 40": 33, "40 to 60": 27, "60 to 80": 9, "80 to 100": 4, "100 to 120": 2, "120 to 140": 1, "140 to 160": 1, "160 to 180": 1, "180 to 200": 1, "over 200": 4}, "percent_of_heat_by_branch": {"1": 17, "2": 21, "3": 24, "4": 6, "5": 4, "6": 1, "7 to 54": 27}, "modes_that_carry_the_most_heat": [{"branch": 3, "at": "q = (1/9, 1/5, 0)", "equivalent_wavevectors": 4, "frequency_cm-1": 29, "speed_km_per_s": 3.3, "lifetime_ps": 22, "percent_of_heat": 2.4}, {"branch": 3, "at": "q = (0, 0, 1/5)", "equivalent_wavevectors": 2, "frequency_cm-1": 15, "speed_km_per_s": 3.1, "lifetime_ps": 49, "percent_of_heat": 2.1}, {"branch": 2, "at": "q = (0, 1/5, 0)", "equivalent_wavevectors": 2, "frequency_cm-1": 12, "speed_km_per_s": 2.0, "lifetime_ps": 88, "percent_of_heat": 2.0}, {"branch": 3, "at": "q = (1/9, 1/5, 1/5)", "equivalent_wavevectors": 8, "frequency_cm-1": 32, "speed_km_per_s": 3.1, "lifetime_ps": 12, "percent_of_heat": 2.0}, {"branch": 3, "at": "q = (0, 1/5, 0)", "equivalent_wavevectors": 2, "frequency_cm-1": 19, "speed_km_per_s": 3.3, "lifetime_ps": 30, "percent_of_heat": 1.9}, {"branch": 2, "at": "q = (1/9, 0, 0)", "equivalent_wavevectors": 2, "frequency_cm-1": 13, "speed_km_per_s": 2.0, "lifetime_ps": 70, "percent_of_heat": 1.8}, {"branch": 1, "at": "q = (0, 1/5, 1/5)", "equivalent_wavevectors": 4, "frequency_cm-1": 13, "speed_km_per_s": 1.8, "lifetime_ps": 60, "percent_of_heat": 1.7}, {"branch": 3, "at": "q = (1/9, 0, 0)", "equivalent_wavevectors": 2, "frequency_cm-1": 21, "speed_km_per_s": 3.3, "lifetime_ps": 24, "percent_of_heat": 1.6}], "heat_capacity_weighted_anharmonic_linewidth_percent_of_frequency": 1.6, "cubic_forces_at_classical_thermal_displacements_percent_of_harmonic": 24, "four_phonon_percent_of_heat_carrying_phonons_scattering": 17, "tunnelling_percent_of_conductivity": 10}, "ground_state": {"method": "r²SCAN+rVV10", "program": "dft", "energy_above_hull_meV_per_atom": 0, "magnetic_order": "antiferromagnetic"}, "notes_on_the_results": {"notes": ["The conductivity would be 22% higher without four-phonon scattering, and unchanged in the relaxation-time approximation.", "Our own correction for the longest sound waves, which phono3py's mesh samples poorly, gives 9% of the conductivity.", "The grains' walls are taken to scatter every phonon. The conductivity in grains includes 0.14 W/(m K) of tunnelling, which was calculated again with the walls' scattering added to the modes' widths. The values by axis within one grain include tunnelling.", "Tunnelling isn't calculated again for the mean values without four-phonon scattering and with one isotope of each element, but is held at 0.14 W/(m K).", "By the fitted force constants, the lowest optical mode at Γ is 52 cm⁻¹, with 54% of its kinetic energy on Se, 30% on Rb and 16% on Mn (15% on Mn1); and the lowest mode of the waves that double the cell, at q = (0, 1/2, 1/2), is 31 cm⁻¹, with 50% of its kinetic energy on Se, 28% on Rb and 21% on Mn (15% on Mn2). Under 40 cm⁻¹ the fit can be off by tens of cm⁻¹, and can hide a weak instability. A mode can be low because its atoms are heavy, so these shares needn't show which atom is held most loosely.", "A separate calculation of its harmonic spectrum, by frozen waves, found no imaginary mode at its own wavevectors."]}, "run_times": {"this_property": ["Drawing of randomly displaced supercells: 2 s on 4 vCPUs (AMD EPYC).", "r²SCAN+rVV10 single point, 82 runs (spin-polarised): from 20 s (54 atoms, 4 k-points) to 2.8 min (90 atoms, 9 k-points) on 16 vCPUs, summing to 72 min.", "PBEsol+U single point, 2 runs (18 atoms, spin-polarised): 27 s (24 k-points) and 66 s (80 k-points) on 4 vCPUs (AMD EPYC).", "PBEsol+U relaxation (18 atoms, 24 k-points, spin-polarised, 5 steps): 19 s on 16 vCPUs (AMD EPYC).", "PBEsol+U single point with band energies, 3 runs (18 atoms, 80 k-points, spin-polarised): from 27 s (bands at 11 k-points) to 52 s (bands at 58 k-points) on 16 vCPUs, summing to 1.8 min.", "PBEsol+U DFPT permittivity and Born charges with their ground state (18 atoms, 45 k-points, further k-points of its own for the field's response, spin-polarised): 2.1 min on 16 vCPUs (AMD EPYC).", "phono3py and FourPhonon, phonon Boltzmann transport with three-phonon scattering and randomly sampled four-phonon processes, after a fit of force constants to given forces (18 atoms, 450 three-phonon q-points): 3.5 min on 16 vCPUs (AMD EPYC).", "Together these used 21 vCPU-hours."]}}